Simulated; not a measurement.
{"formula": "HfNiSi", "space_group": "F-43m", "property": "spin–orbit splittings at the band edges", "method": {"name": "r²SCAN with spin–orbit coupling", "program": "dft", "known_error": "In our tests on 11 semiconductors with no atom heavier than tellurium, r²SCAN's split-off energies were typically 5% under the measured ones (in Carrier and Wei, arXiv:cond-mat/0403409), while its gaps are usually too narrow, and its spin splittings have had only one test against measurement (Sakano et al., arXiv:1205.3005)."}, "notes": ["The bands, and so the gap, were made self-consistent with spin–orbit coupling, with no atom moved.", "The remaining notes are on the crystal's structure and ground state.", "In an intermetallic compound, boride, carbide or silicide of a transition metal, the gap in r²SCAN can be too wide as well as too narrow."], "caution": "The crystal's structure or ground state is in some doubt; see the notes after the results.", "values": {"r²SCAN_gap_without_the_coupling_eV": 0.85, "r²SCAN_gap_with_the_coupling_eV": 0.8, "valence_top_at": "Γ", "conduction_bottom_at": "X", "valence_spin_splitting_meV": 0, "valence_spin_splitting_coefficient_α_eV_Å": "under 0.05", "conduction_spin_splitting_meV": 0, "conduction_spin_splitting_coefficient_α_eV_Å": 0.15}, "structure": {"cell": {"a": 5.753}, "sites": [["Hf", "4a", 0, 0, 0], ["Ni", "4c", 0.25, 0.25, 0.25], ["Si", "4b", 0.5, 0.5, 0.5]], "relaxed_in": "r²SCAN", "starting_structure": "a guess, made by putting other elements into another crystal's structure, and relaxing or resizing it with learned potentials"}, "ground_state": {"method": "r²SCAN", "program": "dft", "energy_above_hull_meV_per_atom": 64, "magnetic_order": "none"}, "notes_on_the_results": {"notes": ["Without the coupling, neither edge is a threefold level that lies clear of the other bands, so no split-off energy is given.", "Spins at the valence edge: the band's two branches lie within 1 meV of each other. Near Γ they have no splitting that is linear in k, or one with a coefficient under 0.05 eV Å.", "Spins at the conduction edge: the band's two branches lie within 1 meV of each other. Near X they part by 2αk, with a linear coefficient α of 0.15 eV Å across [1 0 0] and next to nothing along it. The spins turn the opposite way to k as k goes round the point, in Dresselhaus's pattern. Their component along any one axis makes up at most 50% of their squared length, with each direction of k weighted by its splitting squared. The points that are equivalent to it, or nearly, have other axes, and over them all the share is 33%. Rashba's pattern makes up 0% of the spins' squared length, with the same weights.", "The remaining notes are on the crystal's structure and ground state.", "The crystal lies 64 meV per atom above another structure of this formula, one from the Materials Project in space group Pnma."]}, "run_times": {"this_property": ["r²SCAN+SOC single point with band energies (3 atoms, 7×7×7 k-mesh, with a search for the band edges over many further k-points): 9 s on 4 vCPUs (Intel Xeon)."]}}